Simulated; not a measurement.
{"series": "Guests put into the same voids of amorphous W₃₉Si₂₃N₃₈, in which only the guest changes", "guest": "Mg", "host": "amorphous W₃₉Si₂₃N₃₈", "what": "One extra Mg atom, put in turn into each cell's roomiest void and the roomiest that lies 4.5 Å or more from that, and the lowest way that was found out of the place in which it comes to rest. That can be the site of a host atom, which it has pushed away. These are single hops, often uphill or with neighbours moving too, and not a path across the film.", "method": "Plane-wave PAW DFT in our DFT code, in neutral cells at the host's own lattice, with a Gaussian smearing of 0.1 eV and no vibrational terms. r²SCAN relaxed the atoms to about 0.025 eV/Å, and ran climbing-image elastic bands to 0.06, at the one k-point (¼, ¼, ¼) and without the program's default test that a top has only one unstable direction. Its energies are single points with a search for lower electronic states, on a shifted 2×2×2 mesh, with a smooth cutoff centred on 510 eV, and are extrapolated to no smearing. PBEsol and RPBE have the same structures, scaled to the host's volume in that functional, with no relaxation or search of their own, so a very low barrier can come out negative. They start from r²SCAN's state, or for a foreign guest from V to Ni afresh, with a moment on it.", "search": "The learned potential PET-MAD-S 1.6 let the guest fall, up to six times, to any lower state that it found within 2 Å or behind a barrier under 0.3 eV. It then pulled it in up to 16 directions until it rested in a well 2 Å or more away, and relaxed up to six of those paths. r²SCAN ran up to four of the lowest. From r²SCAN's start, another learned potential then made bands to up to 32 points around the guest, and r²SCAN ran up to three of the lowest. Where r²SCAN met a lower start, both searches proposed again from there, for up to six rounds in all. r²SCAN's lowest band from the last start that moves the guest 1.8 Å or more is given, with any that ends in a well preferred.", "definitions": "The solution energy is the cell's with the guest, less the host's and that of an atom of the guest's element. Where the host relaxed to a lower state once the guest was taken out, that state is the reference (host_settled_by_eV). The barrier is the path's top over its start, and the top over the element is the sum of those two. Any settling of the glass along the path counts in its top and end. An element's reference is its crystal, relaxed in each functional: hexagonal close-packed Mg. A rate is (kT/h) exp(−barrier/kT), with that prefactor assumed, for a guest that is already at the start. It ignores the hop back, and so is no rate of diffusion. Neighbours lie within 0.45 Å of the sum of the two covalent radii. Charges and volumes are Bader's, and are null where the program warned of unstable basins at or beside the guest, and for Be, whose charges proved erratic. Moments are Hirshfeld's, and in a host that is otherwise no magnet a small one on the cell alone may be an artefact. atoms_near lists those within 3.6 Å of the guest, by their x, y and z from it in Å. band is at the one k-point, and gives each image's distance of the guest from its start in Å, and its energy in eV. Of the other bands, an unfinished one was usually stopped as too high, so its top is no saddle, and one to no well ends under 0.05 eV below its top. band's_warnings are the program's own codes. estimated_change_at_a_relaxed_volume_eV comes from the pressures and the bulk modulus, and isn't included in any value.", "lab_check": "This missed its check. It rests on three loose measurements of Cu's activation energy, with a mark of 25% on average. The last probably includes the energy of solution, and our mean top over the element is 58% under it. We found no value that we could use for amorphous Ta–N, Ta–Si–N, Ti–Si–N, W–N or a carbide. In 32 scored cases in metallic glasses the same barrier was on average 53% off, and too low in all. So these single hops' barriers and rates shouldn't be taken for those of long-range diffusion. No solution energy was checked.", "known_errors": "Sites differ, so in nitrides and carbides a case's mean solution energy has a standard error of about 0.24 eV (34% of its typical size), and its mean barrier one of 0.23 eV (18%). In other hosts those are 0.16 eV (26%) and 0.18 eV (16%). A missed path leaves a barrier too high, and a missed site leaves a solution energy too high and usually its barrier too low. A settling of the glass that no run exposed counts as binding, and leaves a solution energy too low. The later rounds of the search lowered the first round's top by over 0.1 eV in 161 of 791 voids. In 5% of hops the motion across the top is chiefly the host's, so the barrier of the guest's own step may differ. In 15 cases, a search twice as hard from another seed moved 90 solution energies by a mean of 0.24 eV (31% of their mean size): 22 down and 14 up by over 0.1 eV, and at worst by 2.0. It moved 88 barriers by a mean of 0.29 eV (22% of their mean size): 22 down and 24 up by over 0.1 eV, and at worst by 2.5. It moved those 15 cases' mean barriers by a mean of 0.16 eV (12% of their mean size). Going from the one k-point to the mesh moved 1309 barriers of voids and vacancies by a mean of 0.05 eV (5% of their mean size), and a 3×3×3 mesh then moved 16 voids' barriers by a mean of 0.02 eV (1% of their mean size). VASP's r²SCAN, on the same structures, differed from 23 barriers by a mean of 0.005 eV (0.5% of their mean size). The test of a top's order left 13 voids' barriers unchanged, 12 of them in metallic glasses. Three more, in trial cells of nitrides, gave no comparison, as the repeat found a lower start. No larger cell was tried.", "the_host": {"cells": "3 periodic cells with no surface, chosen from four or five for a low energy and no strong Bragg peak, though so small a cell can be partly ordered or demixed. Learned potentials quenched them from the melt (NEP89, under 1 GPa, at about 7 and 30 K/ps), with springs to keep hot anions from pairing. The learned PET-MAD-S 1.6 annealed each briefly and kept whichever of 330 or more local disturbances, swaps of unlike atoms among them, lowered it, and r²SCAN relaxed it to about zero stress. Such a glass can still settle further, and a deposited film can be more porous, less pure or crystalline.", "atoms_in_a_cell": {"N": 43, "Si": 26, "W": 43}, "in_r²SCAN_without_spin": {"density_g_cm3": 10.99, "one_cell's_rough_bulk_modulus_GPa": 190, "states_at_the_Fermi_level_per_eV_and_atom": 0.27, "mean_Bader_charges_e": {"N": -1.89, "Si": 1.61, "W": 0.91}}}, "over_the_voids": {"solution_energy_eV": {"count": 6, "mean": {"r²SCAN": -1.15, "RPBE": -0.83}, "r²SCAN's_range": [-1.56, -0.9], "r²SCAN's_standard_error": 0.1, "methods'_agreement_beyond_0.05_eV": {"on_each_member's_sign": {"agree": 6, "disagree": 0}, "on_each_pair's_order": {"agree": 10, "disagree": 1, "too_close_to_tell": 4}}}, "barrier_eV": {"count": 6, "mean": {"r²SCAN": 2.01, "PBEsol": 1.95, "RPBE": 1.92}, "r²SCAN's_range": [1.3, 3.11], "r²SCAN's_standard_error": 0.31, "methods'_agreement_beyond_0.05_eV": {"on_each_member's_sign": {"agree": 6, "disagree": 0}, "on_each_pair's_order": {"agree": 14, "disagree": 0, "too_close_to_tell": 1}}}, "top_over_the_element_eV": {"count": 6, "mean": {"r²SCAN": 0.85, "PBEsol": 0.73, "RPBE": 1.09}, "r²SCAN's_range": [-0.04, 2.2], "r²SCAN's_standard_error": 0.38, "methods'_agreement_beyond_0.05_eV": {"on_each_member's_sign": {"agree": 4, "disagree": 1, "too_close_to_tell": 1}, "on_each_pair's_order": {"agree": 14, "disagree": 0, "too_close_to_tell": 1}}}}, "voids": [{"cell": 1, "doubts": ["Some of these results are doubtful; see the notes after them."], "solution_energy_eV": {"r²SCAN": -1.25, "PBEsol": -1.33, "RPBE": -0.88}, "barrier_eV": {"r²SCAN": 2.12, "PBEsol": 2.1, "RPBE": 2.04}, "top_over_the_element_eV": {"r²SCAN": 0.86, "PBEsol": 0.77, "RPBE": 1.16}, "end_over_start_eV": {"r²SCAN": 1.78, "PBEsol": 1.86, "RPBE": 1.75}, "log10_of_the_hop's_rate_per_s": {"100 °C": {"r²SCAN": -15.7, "PBEsol": -15.5, "RPBE": -14.6, "spread": 1.1}, "400 °C": {"r²SCAN": -2.7, "PBEsol": -2.6, "RPBE": -2.1, "spread": 0.6}}, "host_settled_by_eV": {"r²SCAN": 1.18}, "in_r²SCAN": {"start's_distance_from_the_void_Å": 0.6, "at_the_start": {"neighbours": {"N": {"count": 4, "shortest_Å": 2.04, "mean_Å": 2.3}, "Si": {"count": 1, "shortest_Å": 2.89, "mean_Å": 2.89}, "W": {"count": 2, "shortest_Å": 2.98, "mean_Å": 3.13}}, "charge_e": 1.72, "volume_Å³": 5.9, "moment_μB": 0.0, "atoms_near": "N -0.20 1.21 -1.62; N 0.81 1.49 1.52; N 2.39 -0.06 0.11; N -1.80 -1.74 0.19; N -0.10 -2.24 -1.61; Si 2.27 1.73 0.47; W 0.05 -2.95 0.45; Si 0.73 0.62 -2.89; Si -2.98 -0.40 0.51; Si -0.74 2.35 1.89; Si -1.80 -2.07 -1.58; Si 1.16 0.48 2.95; N -0.13 -0.64 3.14; N 2.02 -0.41 -2.55; W -2.22 1.56 -1.86; N -2.32 -0.62 -2.45; Si 3.11 0.31 -1.47"}, "host_atoms_displaced_over_1_Å_at_the_start": {"Si": 1, "W": 2}, "rise_in_the_cell's_pressure_on_insertion_GPa": 0.23, "estimated_change_at_a_relaxed_volume_eV": {"solution_energy": -0.03, "barrier": -0.11}, "at_the_top": {"neighbours": {"N": {"count": 3, "shortest_Å": 1.96, "mean_Å": 2.03}, "Si": {"count": 2, "shortest_Å": 2.46, "mean_Å": 2.56}, "W": {"count": 2, "shortest_Å": 3.1, "mean_Å": 3.1}}, "charge_e": 1.72, "volume_Å³": 5.5, "moment_μB": 0.0}, "moving_most_across_the_top": "the guest", "at_the_end": {"neighbours": {"N": {"count": 5, "shortest_Å": 1.96, "mean_Å": 2.05}, "Si": {"count": 3, "shortest_Å": 2.43, "mean_Å": 2.6}, "W": {"count": 1, "shortest_Å": 2.99, "mean_Å": 2.99}}, "charge_e": 1.71, "volume_Å³": 4.7, "moment_μB": 0.0}, "jump_Å": 2.19, "neighbours_left_behind": 5, "other_atoms_that_moved_over_1_Å": ["Si 1.2"], "band": [[0.0, 0.0], [0.4, 0.02], [0.8, 0.05], [1.0, 0.34], [1.1, 1.19], [1.2, 1.93], [1.5, 2.12], [1.9, 1.94], [2.2, 1.76]], "other_bands'_tops_eV": ["2.20", "2.25 (unfinished)", "2.25 (unfinished)", "3.08 (unfinished)", "4.39 (unfinished)"], "proposed_paths_that_gave_no_band": 1, "moved_with_spin": false, "rise_in_the_cell's_pressure_from_start_to_top_GPa": 0.69}, "notes_on_the_results": {"doubts": ["The host settled by 1.2 eV around this guest, so its cell is no longer quite the one that other guests met."]}}, {"cell": 1, "solution_energy_eV": {"r²SCAN": -1.07, "PBEsol": -1.09, "RPBE": -0.8}, "barrier_eV": {"r²SCAN": 1.35, "PBEsol": 1.21, "RPBE": 1.28}, "top_over_the_element_eV": {"r²SCAN": 0.28, "PBEsol": 0.12, "RPBE": 0.48}, "end_over_start_eV": {"r²SCAN": 0.98, "PBEsol": 0.85, "RPBE": 0.88}, "log10_of_the_hop's_rate_per_s": {"100 °C": {"r²SCAN": -5.3, "PBEsol": -3.4, "RPBE": -4.4, "spread": 1.9}, "400 °C": {"r²SCAN": 3.1, "PBEsol": 4.1, "RPBE": 3.6, "spread": 1.0}}, "in_r²SCAN": {"start's_distance_from_the_void_Å": 1.9, "at_the_start": {"neighbours": {"N": {"count": 3, "shortest_Å": 2.01, "mean_Å": 2.08}, "Si": {"count": 3, "shortest_Å": 2.54, "mean_Å": 2.77}, "W": {"count": 1, "shortest_Å": 2.97, "mean_Å": 2.97}}, "charge_e": 1.68, "volume_Å³": 5.7, "moment_μB": 0.0, "atoms_near": "N -0.60 0.73 1.77; N -0.40 0.76 -1.93; N 0.76 -1.90 0.61; Si 1.45 0.91 -1.88; Si 0.77 -2.45 -1.20; Si 2.18 -1.33 1.47; W -1.52 -0.90 -2.38; Si -2.09 -0.19 2.15; Si -0.14 2.39 1.82; N -0.71 2.99 0.27; N 3.13 -0.51 0.22; N -1.39 -1.77 2.30; Si -0.22 -2.90 1.63; N 1.56 -0.69 2.99; N -3.28 0.07 -1.46"}, "host_atoms_displaced_over_1_Å_at_the_start": {}, "rise_in_the_cell's_pressure_on_insertion_GPa": 1.32, "estimated_change_at_a_relaxed_volume_eV": {"solution_energy": -0.07, "barrier": 0.03}, "at_the_top": {"neighbours": {"N": {"count": 3, "shortest_Å": 2.2, "mean_Å": 2.33}, "Si": {"count": 3, "shortest_Å": 2.53, "mean_Å": 2.65}, "W": {"count": 2, "shortest_Å": 2.67, "mean_Å": 3.06}}, "charge_e": 1.66, "volume_Å³": 6.0, "moment_μB": 0.0, "cell's_moment_μB": 0.8, "atoms_near": "N 2.02 -0.72 0.49; N -0.09 -0.55 2.15; Si -0.82 1.09 2.13; N 0.62 1.90 1.60; N -1.66 -2.01 0.19; Si 1.17 -1.75 1.57; W -0.26 0.42 -2.62; Si 2.14 -1.21 -1.31; N -2.31 0.85 1.35; N -2.04 1.32 -1.56; N 0.86 2.00 -2.07; N -1.71 -1.19 -2.41; Si -3.11 1.07 -0.20; W 0.21 -2.11 -2.72; N 0.83 -3.26 0.78; Si -2.80 -1.78 -1.17"}, "moving_most_across_the_top": "the guest", "at_the_end": {"neighbours": {"N": {"count": 3, "shortest_Å": 2.02, "mean_Å": 2.22}, "Si": {"count": 4, "shortest_Å": 2.64, "mean_Å": 2.8}, "W": {"count": 3, "shortest_Å": 2.71, "mean_Å": 3.04}}, "charge_e": 1.66, "volume_Å³": 5.7, "moment_μB": 0.0, "cell's_moment_μB": 0.7}, "jump_Å": 2.61, "neighbours_left_behind": 6, "other_atoms_that_moved_over_1_Å": [], "band": [[0.0, 0.0], [0.2, 0.07], [0.6, 0.3], [1.0, 0.74], [1.5, 1.18], [1.8, 1.35], [2.3, 1.12], [2.6, 0.98]], "other_bands'_tops_eV": ["1.35", "1.35", "2.21 (unfinished)", "3.56 (unfinished)", "5.22 (unfinished)"], "moved_with_spin": false, "rise_in_the_cell's_pressure_from_start_to_top_GPa": -0.47}}, {"cell": 2, "solution_energy_eV": {"r²SCAN": -1.56, "PBEsol": -1.59, "RPBE": -1.12}, "barrier_eV": {"r²SCAN": 1.51, "PBEsol": 1.51, "RPBE": 1.4}, "top_over_the_element_eV": {"r²SCAN": -0.04, "RPBE": 0.28}, "end_over_start_eV": {"r²SCAN": 0.65, "PBEsol": 0.75, "RPBE": 0.65}, "log10_of_the_hop's_rate_per_s": {"100 °C": {"r²SCAN": -7.6, "PBEsol": -7.6, "RPBE": -6.0, "spread": 1.6}, "400 °C": {"r²SCAN": 1.8, "PBEsol": 1.8, "RPBE": 2.7, "spread": 0.9}}, "in_r²SCAN": {"start's_distance_from_the_void_Å": 0.6, "at_the_start": {"neighbours": {"N": {"count": 3, "shortest_Å": 2.0, "mean_Å": 2.1}, "Si": {"count": 2, "shortest_Å": 2.87, "mean_Å": 2.91}, "W": {"count": 1, "shortest_Å": 3.03, "mean_Å": 3.03}}, "charge_e": 1.71, "volume_Å³": 5.8, "moment_μB": 0.0, "cell's_moment_μB": 0.6, "atoms_near": "N -0.23 0.08 -1.98; N 1.20 0.11 1.68; N 0.10 2.19 -0.33; Si -0.26 -2.84 0.28; N -1.99 1.61 1.43; Si -0.70 2.65 1.12; N -2.82 -1.02 0.10; Si 0.56 -1.26 2.67; W 1.04 1.90 -2.12; Si -1.70 0.81 -2.48; Si -3.05 0.68 0.43; Si 2.78 -0.87 1.24; Si 0.61 -1.03 -2.99; Si 1.74 1.79 2.05; N 2.15 -1.29 -2.23; N -2.88 1.37 -1.20; Si 2.88 1.91 -0.06; N -1.12 -1.40 3.02"}, "host_atoms_displaced_over_1_Å_at_the_start": {}, "rise_in_the_cell's_pressure_on_insertion_GPa": 0.06, "estimated_change_at_a_relaxed_volume_eV": {"solution_energy": 0.0, "barrier": -0.02}, "at_the_top": {"neighbours": {"N": {"count": 3, "shortest_Å": 1.97, "mean_Å": 2.01}, "Si": {"count": 3, "shortest_Å": 2.49, "mean_Å": 2.65}}, "charge_e": 1.71, "volume_Å³": 5.8, "moment_μB": 0.0, "cell's_moment_μB": 0.5, "atoms_near": "N -1.15 1.48 -0.58; N -0.13 -1.61 1.17; N 2.05 -0.16 -0.09; Si 1.63 -1.69 0.83; Si 0.19 2.52 -0.88; Si -2.29 0.49 -1.52; N 1.24 2.55 0.55; N -2.01 -1.24 -1.76; Si 2.61 1.51 0.19; Si -0.86 -1.20 2.68; N -0.18 0.32 3.08; N 1.00 2.11 -2.30; Si -1.94 -2.64 -0.59; N -3.43 0.48 -0.17; Si 0.62 -3.10 -1.60; W -2.63 2.26 0.92"}, "moving_most_across_the_top": "the guest", "at_the_end": {"neighbours": {"N": {"count": 5, "shortest_Å": 2.05, "mean_Å": 2.16}, "Si": {"count": 4, "shortest_Å": 2.61, "mean_Å": 2.69}, "W": {"count": 2, "shortest_Å": 3.27, "mean_Å": 3.29}}, "charge_e": 1.72, "volume_Å³": 4.9, "moment_μB": 0.0, "cell's_moment_μB": 0.5}, "jump_Å": 3.02, "neighbours_left_behind": 4, "other_atoms_that_moved_over_1_Å": [], "band": [[0.0, 0.0], [0.5, 0.14], [1.1, 0.65], [1.6, 1.12], [2.1, 1.53], [2.6, 1.06], [3.0, 0.64]], "other_bands'_tops_eV": ["1.53", "0.85 (to no well)", "0.85 (to no well)", "3.69 (unfinished)"], "moved_with_spin": false, "rise_in_the_cell's_pressure_from_start_to_top_GPa": 0.73}}, {"cell": 2, "solution_energy_eV": {"r²SCAN": -0.9, "PBEsol": -1.07, "RPBE": -0.65}, "barrier_eV": {"r²SCAN": 2.64, "PBEsol": 2.53, "RPBE": 2.46}, "top_over_the_element_eV": {"r²SCAN": 1.75, "PBEsol": 1.46, "RPBE": 1.81}, "end_over_start_eV": {"r²SCAN": 2.32, "PBEsol": 2.24, "RPBE": 2.09}, "log10_of_the_hop's_rate_per_s": {"100 °C": {"r²SCAN": -22.8, "PBEsol": -21.3, "RPBE": -20.4, "spread": 2.4}, "400 °C": {"r²SCAN": -6.6, "PBEsol": -5.8, "RPBE": -5.3, "spread": 1.3}}, "in_r²SCAN": {"start's_distance_from_the_void_Å": 1.1, "at_the_start": {"neighbours": {"N": {"count": 3, "shortest_Å": 2.07, "mean_Å": 2.28}, "Si": {"count": 2, "shortest_Å": 2.6, "mean_Å": 2.78}, "W": {"count": 7, "shortest_Å": 2.7, "mean_Å": 2.99}}, "charge_e": 1.63, "volume_Å³": 5.2, "moment_μB": 0.0, "atoms_near": "N -0.77 1.30 1.41; N -1.59 -0.39 -1.60; N 1.24 -1.12 1.85; Si -1.14 1.35 -1.91; W 1.64 -1.27 -1.73; W 0.03 -2.56 1.02; W 0.38 0.34 2.81; N 1.33 2.62 -0.04; Si -2.38 1.56 0.80; W 1.31 1.85 -1.90; W -0.89 -2.40 -1.49; N -2.21 2.21 -0.79; W 2.72 -1.70 0.55; N -3.32 0.11 0.65; W 0.35 3.05 1.64"}, "host_atoms_displaced_over_1_Å_at_the_start": {}, "rise_in_the_cell's_pressure_on_insertion_GPa": 0.66, "estimated_change_at_a_relaxed_volume_eV": {"solution_energy": -0.01, "barrier": -0.05}, "at_the_top": {"neighbours": {"N": {"count": 3, "shortest_Å": 2.01, "mean_Å": 2.16}, "Si": {"count": 2, "shortest_Å": 2.56, "mean_Å": 2.65}, "W": {"count": 5, "shortest_Å": 2.56, "mean_Å": 2.9}}, "charge_e": 1.64, "volume_Å³": 5.2, "moment_μB": 0.0}, "moving_most_across_the_top": "the guest", "at_the_end": {"neighbours": {"N": {"count": 2, "shortest_Å": 2.15, "mean_Å": 2.18}, "Si": {"count": 4, "shortest_Å": 2.63, "mean_Å": 2.7}, "W": {"count": 5, "shortest_Å": 2.72, "mean_Å": 2.96}}, "charge_e": 1.63, "volume_Å³": 5.1, "moment_μB": 0.0}, "jump_Å": 2.73, "neighbours_left_behind": 8, "other_atoms_that_moved_over_1_Å": ["W 1.9"], "band": [[0.0, 0.0], [0.1, 0.13], [0.1, 1.88], [0.1, 2.18], [0.1, 1.98], [0.3, 2.19], [1.1, 2.61], [1.7, 2.55], [2.2, 2.5], [2.7, 2.28]], "other_bands'_tops_eV": ["2.82 (to no well)", "2.90 (unfinished)", "3.96 (unfinished)", "5.77 (unfinished)"], "moved_with_spin": false, "rise_in_the_cell's_pressure_from_start_to_top_GPa": 0.84}}, {"cell": 3, "doubts": ["Some of these results are doubtful; see the notes after them."], "solution_energy_eV": {"PBEsol": -1.29, "RPBE": -0.78}, "barrier_eV": {"r²SCAN": 1.3, "PBEsol": 1.34, "RPBE": 1.27}, "top_over_the_element_eV": {"PBEsol": 0.05, "RPBE": 0.49}, "end_over_start_eV": {"r²SCAN": 1.06, "PBEsol": 1.11, "RPBE": 1.02}, "log10_of_the_hop's_rate_per_s": {"100 °C": {"r²SCAN": -4.7, "PBEsol": -5.2, "RPBE": -4.2, "spread": 1.0}, "400 °C": {"r²SCAN": 3.4, "PBEsol": 3.1, "RPBE": 3.7, "spread": 0.6}}, "host_settled_by_eV": {"r²SCAN": 0.65}, "in_r²SCAN": {"start's_distance_from_the_void_Å": 0.5, "at_the_start": {"neighbours": {"N": {"count": 4, "shortest_Å": 2.03, "mean_Å": 2.16}, "Si": {"count": 3, "shortest_Å": 2.79, "mean_Å": 2.86}, "W": {"count": 2, "shortest_Å": 2.96, "mean_Å": 3.13}}, "charge_e": 1.72, "volume_Å³": 5.5, "moment_μB": 0.0, "atoms_near": "N -0.02 -0.07 2.03; N -0.50 2.05 -0.25; N 1.26 -0.54 -1.65; N -2.33 0.02 -0.13; Si -2.04 1.61 -1.01; Si -0.97 -1.49 2.21; N -1.28 -2.42 0.76; Si 1.05 2.60 -0.94; W 2.67 0.63 -1.11; Si -2.51 -1.69 -0.26; Si -0.90 2.80 1.35; Si 1.50 -2.28 -1.76; N 3.05 0.55 1.05; W 1.83 0.27 2.75; N -2.14 1.75 1.97; Si -3.06 0.38 1.50; N 1.87 -1.96 2.26; N 0.07 -3.18 -1.58"}, "host_atoms_displaced_over_1_Å_at_the_start": {}, "rise_in_the_cell's_pressure_on_insertion_GPa": 0.34, "estimated_change_at_a_relaxed_volume_eV": {"solution_energy": -0.01, "barrier": -0.01}, "at_the_top": {"neighbours": {"N": {"count": 4, "shortest_Å": 2.02, "mean_Å": 2.24}, "Si": {"count": 2, "shortest_Å": 2.5, "mean_Å": 2.56}, "W": {"count": 3, "shortest_Å": 3.43, "mean_Å": 3.44}}, "charge_e": 1.73, "volume_Å³": 5.9, "moment_μB": 0.0, "atoms_near": "N 1.81 0.36 -0.80; N 0.51 -2.07 -0.56; N -0.88 -1.35 1.69; N -2.00 1.01 0.82; Si -2.26 -0.69 0.79; Si 2.05 -1.40 -0.84; N -2.23 -1.20 -0.85; N -0.63 0.12 -2.71; Si -1.61 2.62 0.01; N -0.09 3.05 0.74; Si -0.54 -0.44 3.16; N 0.42 0.96 3.09; Si -2.21 -0.39 -2.38; W -1.10 -2.86 -1.54; W 0.25 -3.22 1.17; Si -0.48 1.79 -2.91; W 3.08 1.59 -0.12; N -1.46 2.71 -1.75; N 3.17 -1.61 0.36"}, "moving_most_across_the_top": "the guest", "at_the_end": {"neighbours": {"N": {"count": 4, "shortest_Å": 2.01, "mean_Å": 2.14}, "Si": {"count": 3, "shortest_Å": 2.59, "mean_Å": 2.65}, "W": {"count": 1, "shortest_Å": 3.1, "mean_Å": 3.1}}, "charge_e": 1.72, "volume_Å³": 5.4, "moment_μB": 0.0}, "jump_Å": 2.04, "neighbours_left_behind": 8, "other_atoms_that_moved_over_1_Å": [], "band": [[0.0, 0.0], [0.3, 0.17], [0.7, 0.69], [1.2, 1.27], [1.4, 1.34], [1.8, 1.2], [2.0, 1.1]], "other_bands'_tops_eV": ["1.97 (unfinished)", "3.99 (unfinished)", "3.99 (unfinished)", "3.99 (unfinished)"], "proposed_paths_that_gave_no_band": 1, "moved_with_spin": false, "rise_in_the_cell's_pressure_from_start_to_top_GPa": 0.26}, "notes_on_the_results": {"doubts": ["The host settled by 0.7 eV around this guest, so its cell is no longer quite the one that other guests met."]}}, {"cell": 3, "doubts": ["Some of these results are doubtful; see the notes after them."], "solution_energy_eV": {"r²SCAN": -0.91, "PBEsol": -0.91, "RPBE": -0.74}, "barrier_eV": {"r²SCAN": 3.11, "PBEsol": 2.99, "RPBE": 3.09}, "top_over_the_element_eV": {"r²SCAN": 2.2, "PBEsol": 2.08, "RPBE": 2.35}, "end_over_start_eV": {"r²SCAN": 0.44, "PBEsol": 0.37, "RPBE": 0.76}, "log10_of_the_hop's_rate_per_s": {"100 °C": {"r²SCAN": -29.1, "PBEsol": -27.5, "RPBE": -28.8, "spread": 1.6}, "400 °C": {"r²SCAN": -10.2, "PBEsol": -9.2, "RPBE": -10.0, "spread": 1.0}}, "host_settled_by_eV": {"r²SCAN": 2.05}, "in_r²SCAN": {"start's_distance_from_the_void_Å": 2.5, "at_the_start": {"neighbours": {"N": {"count": 2, "shortest_Å": 2.05, "mean_Å": 2.06}, "Si": {"count": 2, "shortest_Å": 2.68, "mean_Å": 2.75}, "W": {"count": 5, "shortest_Å": 2.8, "mean_Å": 3.02}}, "charge_e": 1.63, "volume_Å³": 5.4, "moment_μB": 0.0, "atoms_near": "N -1.24 -0.07 1.63; N 0.04 1.99 0.52; Si 2.03 -0.30 -1.73; W 0.90 -2.59 0.56; W 0.01 -1.58 -2.32; Si -1.28 2.47 -0.44; W -0.31 1.58 2.56; Si -1.21 0.71 -2.73; W 2.55 -0.78 1.55; Si 1.57 2.65 -0.11; N -0.67 2.23 -2.07; N -2.72 1.56 -0.29; N -1.02 -2.85 1.17; Si -1.75 -1.61 2.24; W -3.00 0.74 1.44; N 0.88 -3.17 -1.29; Si -2.06 -2.47 -1.56"}, "host_atoms_displaced_over_1_Å_at_the_start": {"N": 3, "Si": 2, "W": 1}, "rise_in_the_cell's_pressure_on_insertion_GPa": 1.91, "estimated_change_at_a_relaxed_volume_eV": {"solution_energy": -0.16, "barrier": 0.04}, "at_the_top": {"neighbours": {"N": {"count": 4, "shortest_Å": 1.9, "mean_Å": 2.09}, "Si": {"count": 2, "shortest_Å": 2.32, "mean_Å": 2.63}, "W": {"count": 4, "shortest_Å": 2.65, "mean_Å": 2.98}}, "charge_e": 1.66, "volume_Å³": 5.1, "moment_μB": 0.0, "atoms_near": "N 1.68 -0.83 0.32; N -0.45 1.87 -0.71; N -1.90 -0.55 -0.57; Si -1.48 0.75 -1.62; N -0.08 0.03 -2.34; W 0.94 -0.98 2.28; W -1.92 -1.68 1.06; N -0.19 -2.45 1.33; Si 2.90 0.24 -0.38; W 0.94 2.97 -0.07; Si 2.32 -2.26 -0.56; Si -0.12 -1.58 -2.98; N 2.77 1.91 0.22; W 0.69 1.95 -2.68; N 0.07 0.36 3.47; N 2.53 0.41 2.47; N 1.18 2.69 2.08"}, "moving_most_across_the_top": "the guest", "at_the_end": {"neighbours": {"N": {"count": 5, "shortest_Å": 2.12, "mean_Å": 2.21}, "Si": {"count": 2, "shortest_Å": 2.65, "mean_Å": 2.74}, "W": {"count": 4, "shortest_Å": 2.92, "mean_Å": 3.03}}, "charge_e": 1.72, "volume_Å³": 5.1, "moment_μB": 0.0}, "jump_Å": 4.68, "neighbours_left_behind": 6, "other_atoms_that_moved_over_1_Å": ["Si 1.7"], "band": [[0.0, 0.0], [0.6, 0.41], [0.9, 1.85], [1.4, 1.62], [1.8, 2.29], [2.7, 3.08], [3.8, 2.33], [4.5, 1.83], [4.5, 0.66], [4.6, 0.29], [4.7, 0.51]], "band's_warnings": ["neb_end_point"], "moved_with_spin": false, "rise_in_the_cell's_pressure_from_start_to_top_GPa": -0.33}, "notes_on_the_results": {"doubts": ["The guest was still finding lower places when its search ended, so fewer ways out of the last were tried.", "The host settled by 2.0 eV around this guest, so its cell is no longer quite the one that other guests met."]}}], "run_times": ["a search for paths on the learned potential PET-MAD-S 1.6 (113 atoms): 2,184 s on 16 vCPUs (Intel Xeon).", "r²SCAN relaxations and elastic bands in our DFT code, for a guest in a void, 23 runs (113 atoms): 21 to 174 s each on one H100.", "searches for saddles and their ends with a learned potential, and not DFT, 13 runs (113 atoms): 24 to 98 s each on one shared H100.", "a search for paths on the learned potential PET-MAD-S 1.6, 4 runs (113 atoms): 1,776 to 3,411 s each on 4 vCPUs (AMD EPYC).", "searches for lower electronic states, and single points in r²SCAN, PBEsol and RPBE, in our DFT code, 10 runs (112 to 113 atoms): 29 to 112 s each on one H100.", "r²SCAN relaxation of an element's crystal in our DFT code (2 atoms): 7 s on 8 vCPUs (AMD EPYC).", "PBEsol relaxation of an element's crystal in our DFT code (2 atoms): 6 s on 8 vCPUs (AMD EPYC).", "RPBE relaxation of an element's crystal in our DFT code (2 atoms): 7 s on 8 vCPUs (AMD EPYC).", "searches for lower electronic states, and single points in r²SCAN, PBEsol and RPBE, in our DFT code, 2 runs (112 atoms): 32 s each on one H200."]}